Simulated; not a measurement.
{"formula": "K2USn2S6", "space_group": "C2/m", "property": "spin–orbit splittings at the band edges", "method": {"name": "r²SCAN with spin–orbit coupling", "program": "dft", "known_error": "In our tests on 11 semiconductors with no atom heavier than tellurium, r²SCAN's split-off energies were typically 5% under the measured ones (in Carrier and Wei, arXiv:cond-mat/0403409), while its gaps are usually too narrow, and its spin splittings have had only one test against measurement (Sakano et al., arXiv:1205.3005)."}, "notes": ["The bands, and so the gap, were made self-consistent with spin–orbit coupling, with no atom moved.", "The crystal has an inversion, which with time reversal keeps every level twofold, so no band's spins are split.", "Coordinates of k are in the reciprocal axes of the conventional cell.", "The remaining notes are on the crystal's structure and ground state.", "The ground state's two gaps alone don't show whether spin–orbit coupling has inverted the bands.", "With spin–orbit coupling a gap in r²SCAN+rVV10 is usually too narrow, unless the bands are inverted, so it needn't be nearer the real one than the gap without."], "caution": "Some of these results are doubtful; see the notes after them.", "values": {"r²SCAN_gap_without_the_coupling_eV": 0.63, "r²SCAN_gap_with_the_coupling_eV": 0.42, "valence_top_at": "zone-boundary point k = (0.5, 0.5, 0)", "conduction_bottom_at": "near k = (0.67, 0, −0.08)", "valence_spin_splitting_meV": 0, "valence_spin_splitting_coefficient_α_eV_Å": 0, "conduction_spin_splitting_meV": 0, "conduction_spin_splitting_coefficient_α_eV_Å": 0}, "structure": {"cell": {"a": 7.14, "b": 12.113, "c": 7.594, "beta": 109.16}, "sites": [["K", "4g", 0, 0.1767, 0], ["U", "2c", 0, 0, 0.5], ["Sn", "4h", 0, 0.331, 0.5], ["S", "4i", 0.2286, 0, 0.3033], ["S", "8j", 0.2217, 0.1549, 0.6976]], "relaxed_in": "r²SCAN+rVV10", "starting_structure": "a calculated one from the Alexandria database"}, "ground_state": {"method": "r²SCAN+rVV10", "program": "dft", "energy_above_hull_meV_per_atom": 70, "magnetic_order": "none"}, "notes_on_the_results": {"notes": ["In so narrow a gap the coupling may have inverted the bands, which this calculation doesn't check.", "Without the coupling, the conduction edge at the zone-boundary point k = (0, 0, 0.5) has three levels within 396 meV. With it, the second pair of levels there lies 472 meV higher than the first, and the third 641 meV higher. The closest fit to one threefold level has a split-off energy of 427 meV. That doesn't count as a value, since they may be unrelated f levels of U.", "Without the coupling, the valence edge isn't a threefold level that lies clear of the other bands, so it gets no split-off energy.", "The remaining notes are on the crystal's structure and ground state.", "At its size, the gap in r²SCAN+rVV10 is typically 20 to 40% too narrow, by our tests, and can be under half the real one."]}, "run_times": {"this_property": ["r²SCAN single point, 2 runs (11 atoms): 12 s (32 k-points) and 21 s (135 k-points) on 4 vCPUs (Intel Xeon).", "r²SCAN single point with band energies (11 atoms, 84 k-points, bands at 151 k-points): 10 s on 16 vCPUs (AMD EPYC).", "r²SCAN single point with band energies (11 atoms, 84 k-points, bands at 25 k-points): 27 s on 4 vCPUs (Intel Xeon).", "r²SCAN+SOC single point with band energies (11 atoms, 60 k-points, with a search for the band edges over many further k-points): 33 s on 16 vCPUs (Intel Xeon).", "Together these used 15 vCPU-minutes."]}}